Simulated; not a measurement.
{"formula": "Li2TaNbO6", "space_group": "P4mm", "property": "shifts of the vibrations at Γ with pressure", "method": {"name": "harmonic modes at Γ, from force constants by perturbation theory in r²SCAN, in cells with 2% less and more volume, with the shape and atoms relaxed", "program": "The DFT code, with our own scripts for the modes and their slopes", "known_error": "In our tests on 14 insulators without moments, half of 62 measured slopes, all under 10 cm⁻¹ per GPa, were met within 0.4, and nine in ten within 1.1."}, "notes": ["A Grüneisen parameter is −d ln ν/d ln V, and a slope is that times the frequency over the bulk modulus, both at zero pressure and 0 K.", "In our tests, two codes' Grüneisen parameters differed by up to 0.15 for lines above 170 cm⁻¹, and mostly by up to 0.4 for those from 90 to 150, and none under 90 was compared. For a line near 90 cm⁻¹ that pressure softens fast, they were −5.9 and −4.4.", "Polar modes are taken at their transverse frequencies.", "The values leave out spin–orbit coupling.", "The remaining notes are on the crystal's structure and ground state.", "The gap in r²SCAN is typically 20 to 30% too narrow, by our tests."], "caution": "Some of these results are doubtful; see the notes after them.", "structure": {"cell": {"a": 5.526, "c": 4.07}, "sites": [["Li", "2c", 0.5, 0, 0], ["Ta", "1a", 0, 0, 0.2643], ["Nb", "1b", 0.5, 0.5, 0.2705], ["O", "1a", 0, 0, 0.7101], ["O", "1b", 0.5, 0.5, 0.7084], ["O", "4d", 0.25, 0.25, 0.1854]], "relaxed_in": "r²SCAN", "starting_structure": "a calculated one from the Alexandria database"}, "values": {"highest_mode_slope_cm-1_per_GPa": 7.9, "highest_mode_gruneisen_parameter": 1.12, "least_gruneisen_parameter_of_modes_from_50_cm-1": null, "modes": [{"frequency_cm-1": 54, "symmetry": "A2", "allowed_in": "neither Raman nor infrared", "gruneisen_parameter": -39.6, "slope_cm-1_per_GPa": -16.5, "kinetic_energy_and_motion": "O 100%"}, {"frequency_cm-1": 147, "symmetry": "A1", "allowed_in": "Raman and infrared", "gruneisen_parameter": -0.9, "slope_cm-1_per_GPa": -1.1, "kinetic_energy_and_motion": "Nb 48%, Ta 41%"}, {"frequency_cm-1": 187, "symmetry": "E", "allowed_in": "Raman and infrared", "gruneisen_parameter": -0.15, "slope_cm-1_per_GPa": -0.2, "kinetic_energy_and_motion": "O 73%, Ta 25%"}, {"frequency_cm-1": 203, "symmetry": "E", "allowed_in": "Raman and infrared", "gruneisen_parameter": 1.11, "slope_cm-1_per_GPa": 1.7, "kinetic_energy_and_motion": "Nb 39%, O 33%"}, {"frequency_cm-1": 218, "symmetry": "B1", "allowed_in": "Raman", "gruneisen_parameter": 0.36, "slope_cm-1_per_GPa": 0.6, "kinetic_energy_and_motion": "Li 100%"}, {"frequency_cm-1": 222, "symmetry": "E", "allowed_in": "Raman and infrared", "gruneisen_parameter": -1.78, "slope_cm-1_per_GPa": -3.0, "kinetic_energy_and_motion": "O 80%"}, {"frequency_cm-1": 236, "symmetry": "A1", "allowed_in": "Raman and infrared", "gruneisen_parameter": 0.68, "slope_cm-1_per_GPa": 1.2, "kinetic_energy_and_motion": "Li 93%"}, {"frequency_cm-1": 241, "symmetry": "E", "allowed_in": "Raman and infrared", "gruneisen_parameter": -0.98, "slope_cm-1_per_GPa": -1.8, "kinetic_energy_and_motion": "O 66%, Li 32%"}, {"frequency_cm-1": 278, "symmetry": "B2", "allowed_in": "Raman", "gruneisen_parameter": -0.34, "slope_cm-1_per_GPa": -0.7, "kinetic_energy_and_motion": "O 100%"}, {"frequency_cm-1": 307, "symmetry": "E", "allowed_in": "Raman and infrared", "gruneisen_parameter": -0.32, "slope_cm-1_per_GPa": -0.8, "kinetic_energy_and_motion": "O 95%"}, {"frequency_cm-1": 313, "symmetry": "E", "allowed_in": "Raman and infrared", "gruneisen_parameter": -0.05, "slope_cm-1_per_GPa": -0.1, "kinetic_energy_and_motion": "Li 86%"}, {"frequency_cm-1": 352, "symmetry": "A1", "allowed_in": "Raman and infrared", "gruneisen_parameter": -0.89, "slope_cm-1_per_GPa": -2.4, "kinetic_energy_and_motion": "O 78%"}, {"frequency_cm-1": 460, "symmetry": "E", "allowed_in": "Raman and infrared", "gruneisen_parameter": 0.36, "slope_cm-1_per_GPa": 1.3, "kinetic_energy_and_motion": "Li 42%, Nb 25%, O 20%"}, {"frequency_cm-1": 471, "symmetry": "B1", "allowed_in": "Raman", "gruneisen_parameter": 0.05, "slope_cm-1_per_GPa": 0.2, "kinetic_energy_and_motion": "O 100%"}, {"frequency_cm-1": 595, "symmetry": "E", "allowed_in": "Raman and infrared", "gruneisen_parameter": 1.67, "slope_cm-1_per_GPa": 7.6, "kinetic_energy_and_motion": "O 98%; stretches Ta–O and Nb–O"}, {"frequency_cm-1": 608, "symmetry": "B2", "allowed_in": "Raman", "gruneisen_parameter": 2.12, "slope_cm-1_per_GPa": 9.9, "kinetic_energy_and_motion": "O 100%; stretches Ta–O and Nb–O"}, {"frequency_cm-1": 715, "symmetry": "A1", "allowed_in": "Raman and infrared", "gruneisen_parameter": null, "slope_cm-1_per_GPa": null, "kinetic_energy_and_motion": "O 95%; stretches Ta–O"}, {"frequency_cm-1": 755, "symmetry": "A1", "allowed_in": "Raman and infrared", "gruneisen_parameter": null, "slope_cm-1_per_GPa": null, "kinetic_energy_and_motion": "O 90%; stretches Nb–O"}, {"frequency_cm-1": 915, "symmetry": "A1", "allowed_in": "Raman and infrared", "gruneisen_parameter": 1.12, "slope_cm-1_per_GPa": 7.9, "kinetic_energy_and_motion": "O 100%; stretches Ta–O and Nb–O"}], "bulk_modulus_GPa": 130, "percent_change_of_axes_for_1_percent_of_volume": {"a": 0.22, "c": 0.55}}, "ground_state": {"method": "r²SCAN", "program": "dft", "energy_above_hull_meV_per_atom": 91, "magnetic_order": "none"}, "notes_on_the_results": {"notes": ["The lines at 715 and 755 cm⁻¹ move too unevenly on the two sides to have a single slope. Squeezing and stretching give Grüneisen parameters of 0.38 and −0.05 at 715 cm⁻¹; 0.19 and −0.13 at 755 cm⁻¹. Any other figure for such a line is the mean of the two sides', and counts as no value.", "The line at 54 cm⁻¹ would turn imaginary within the range of volume, so its slope holds only close to the relaxed crystal.", "Its harmonic spectrum, by frozen waves, has a mode of 79i cm⁻¹ at Z, so the crystal may distort at 0 K, and all of this is for the undistorted structure."]}, "run_times": {"this_property": ["r²SCAN relaxation in a fixed cell, 7 runs (10 atoms, 300 k-points): from 13 s (3 steps) to 26 s (5 steps) on 4 vCPUs (AMD EPYC), summing to 2.1 min.", "r²SCAN DFPT Γ-point phonons with their ground state, 3 runs (10 atoms, 175 k-points): 18 to 20 s each on 16 vCPUs (AMD EPYC), summing to 57 s.", "Together these used 24 vCPU-minutes."]}}